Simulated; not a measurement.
{"series": "Ions by the loss of Me from Zr(MeCp)ₙMe, in the gas", "what_changes": "the number of MeCp ligands, n", "about": "These values are gathered from the members' own records, and the series may have further members that aren't given here. A pair of members is compared in the methods that have both. The methods disagree on it if two put it in opposite orders, each by more than any stated margin, and it's otherwise too close to tell if one is within that margin. Signs are counted likewise. A percentage is null where the mean size is within the margin. Agreement between methods doesn't show that they're right.", "quantities": [{"quantity": "the threshold at 0 K of dissociative attachment, with the electron on what is lost, in eV", "methods_and_checks": ["A threshold is the least energy that an electron has to bring for the parts at rest, with no barrier or resonance calculated, and a negative one means that the step gives out energy. Single points in PySCF, in a triple-zeta basis with diffuse functions (quadruple zeta for CCSD(T)), on ωB97X-D3(BJ) structures, with a shared spin–orbit shift and, unless the value is vertical, zero-point energy. A member may never have been made. Each ion has the lowest form that any start reached. Other isomers weren't searched for, and may lie lower. Thresholds of attachment aren't checked against measurements."], "members": [{"member": "e⁻ + ZrMe → Zr + CH3⁻", "note": "The methods disagree on the spin of ZrMe: the quartet is lower in PBE0-D3(BJ) and r²SCAN-D4, by up to 0.15 eV. The relaxed ZrMe is taken as the doublet in every method. In the reference determinant of CCSD(T), ZrMe is a mixture of spins (⟨S²⟩ is 1.03, against 0.75 for a pure doublet), which makes CCSD(T) and B2GP-PLYP-D3(BJ) less sure. Its own record has more doubts.", "ωB97M-V": 2.55, "PBE0-D3(BJ)": 2.82, "r²SCAN-D4": 2.78, "B2GP-PLYP-D3(BJ)": 2.55, "CCSD(T)": 2.52}, {"member": "e⁻ + Zr(MeCp)Me → Zr(MeCp) + CH3⁻", "note": "The methods disagree on the spin of Zr(MeCp): the doublet is lower in B2GP-PLYP-D3(BJ), by up to 0.07 eV. The relaxed Zr(MeCp) is taken as the quartet in every method. In B2GP-PLYP-D3(BJ), Zr(MeCp) slid away from the electronic state that it started in.", "ωB97M-V": 3.09, "PBE0-D3(BJ)": 3.03, "r²SCAN-D4": 2.99, "B2GP-PLYP-D3(BJ)": 3.35, "CCSD(T)": 3.12}, {"member": "e⁻ + Zr(MeCp)2Me → Zr(MeCp)2 + CH3⁻", "ωB97M-V": 2.97, "PBE0-D3(BJ)": 2.93, "r²SCAN-D4": 2.89, "B2GP-PLYP-D3(BJ)": 3.05}], "agreement": {"margin": 0.05, "all methods": {"on_each_member's_sign": {"agree": 3, "disagree": 0}, "on_each_pair's_order": {"agree": 3, "disagree": 0}}, "PBE0-D3(BJ) against ωB97M-V": {"on_each_member's_sign": {"agree": 3, "disagree": 0}, "on_each_pair's_order": {"agree": 3, "disagree": 0}, "mean_difference": 0.0567, "mean_absolute_difference_as_percent_of_the_mean_size": 4.3, "mean_absolute_difference_in_changes_between_members_as_percent_of_their_mean_size": 61.1}, "r²SCAN-D4 against ωB97M-V": {"on_each_member's_sign": {"agree": 3, "disagree": 0}, "on_each_pair's_order": {"agree": 3, "disagree": 0}, "mean_difference": 0.0167, "mean_absolute_difference_as_percent_of_the_mean_size": 4.8, "mean_absolute_difference_in_changes_between_members_as_percent_of_their_mean_size": 61.1}, "B2GP-PLYP-D3(BJ) against ωB97M-V": {"on_each_member's_sign": {"agree": 3, "disagree": 0}, "on_each_pair's_order": {"agree": 3, "disagree": 0}, "mean_difference": 0.113, "mean_absolute_difference_as_percent_of_the_mean_size": 3.9, "mean_absolute_difference_in_changes_between_members_as_percent_of_their_mean_size": 48.1}, "CCSD(T) against ωB97M-V": {"on_each_member's_sign": {"agree": 2, "disagree": 0}, "on_each_pair's_order": {"agree": 1, "disagree": 0}, "mean_difference": 0.0, "mean_absolute_difference_as_percent_of_the_mean_size": 1.1, "mean_absolute_difference_in_changes_between_members_as_percent_of_their_mean_size": 11.1}}}, {"quantity": "the threshold at 0 K of dissociative ionisation, in eV", "methods_and_checks": ["A threshold is the least energy that an electron has to bring for the parts at rest, with no barrier or resonance calculated, and a negative one means that the step gives out energy. Single points in PySCF, in a triple-zeta basis with diffuse functions (quadruple zeta for CCSD(T)), on ωB97X-D3(BJ) structures, with a shared spin–orbit shift and, unless the value is vertical, zero-point energy. A member may never have been made. Each ion has the lowest form that any start reached. Other isomers weren't searched for, and may lie lower. The check that follows covers only the members that are marked as within it. On 16 measured thresholds of dissociative ionisation (of halomethanes, three hydrides and three carbonyls), ωB97M-V is off by a mean of 0.25 eV (2.1%), which passes the limit of 3% that was set beforehand, as do its trends."], "members": [{"member": "e⁻ + ZrMe → Zr⁺ + CH3 + 2 e⁻", "note": "The methods disagree on the spin of ZrMe: the quartet is lower in PBE0-D3(BJ) and r²SCAN-D4, by up to 0.15 eV. The relaxed ZrMe is taken as the doublet in every method. In the reference determinant of CCSD(T), ZrMe is a mixture of spins (⟨S²⟩ is 1.03, against 0.75 for a pure doublet), which makes CCSD(T) and B2GP-PLYP-D3(BJ) less sure. Its own record has more doubts.", "ωB97M-V": 9.16, "PBE0-D3(BJ)": 9.07, "r²SCAN-D4": 9.01, "B2GP-PLYP-D3(BJ)": 9.02, "CCSD(T)": 9.19}, {"member": "e⁻ + Zr(MeCp)Me → Zr(MeCp)⁺ + CH3 + 2 e⁻", "ωB97M-V": 8.38, "PBE0-D3(BJ)": 8.31, "r²SCAN-D4": 8.22, "B2GP-PLYP-D3(BJ)": 8.4, "CCSD(T)": 8.5}, {"member": "e⁻ + Zr(MeCp)2Me → Zr(MeCp)2⁺ + CH3 + 2 e⁻", "ωB97M-V": 8.03, "PBE0-D3(BJ)": 7.89, "r²SCAN-D4": 7.86, "B2GP-PLYP-D3(BJ)": 8.0}], "agreement": {"margin": 0.05, "all methods": {"on_each_member's_sign": {"agree": 3, "disagree": 0}, "on_each_pair's_order": {"agree": 3, "disagree": 0}}, "PBE0-D3(BJ) against ωB97M-V": {"on_each_member's_sign": {"agree": 3, "disagree": 0}, "on_each_pair's_order": {"agree": 3, "disagree": 0}, "mean_difference": -0.1, "mean_absolute_difference_as_percent_of_the_mean_size": 1.2, "mean_absolute_difference_in_changes_between_members_as_percent_of_their_mean_size": 6.2}, "r²SCAN-D4 against ωB97M-V": {"on_each_member's_sign": {"agree": 3, "disagree": 0}, "on_each_pair's_order": {"agree": 3, "disagree": 0}, "mean_difference": -0.16, "mean_absolute_difference_as_percent_of_the_mean_size": 1.9, "mean_absolute_difference_in_changes_between_members_as_percent_of_their_mean_size": 1.8}, "B2GP-PLYP-D3(BJ) against ωB97M-V": {"on_each_member's_sign": {"agree": 3, "disagree": 0}, "on_each_pair's_order": {"agree": 3, "disagree": 0}, "mean_difference": -0.05, "mean_absolute_difference_as_percent_of_the_mean_size": 0.7, "mean_absolute_difference_in_changes_between_members_as_percent_of_their_mean_size": 14.2}, "CCSD(T) against ωB97M-V": {"on_each_member's_sign": {"agree": 2, "disagree": 0}, "on_each_pair's_order": {"agree": 1, "disagree": 0}, "mean_difference": 0.075, "mean_absolute_difference_as_percent_of_the_mean_size": 0.9, "mean_absolute_difference_in_changes_between_members_as_percent_of_their_mean_size": 11.5}}}, {"quantity": "the threshold at 0 K of dissociative attachment, with the electron on what remains, in eV", "methods_and_checks": ["A threshold is the least energy that an electron has to bring for the parts at rest, with no barrier or resonance calculated, and a negative one means that the step gives out energy. Single points in PySCF, in a triple-zeta basis with diffuse functions (quadruple zeta for CCSD(T)), on ωB97X-D3(BJ) structures, with a shared spin–orbit shift and, unless the value is vertical, zero-point energy. A member may never have been made. Each ion has the lowest form that any start reached. Other isomers weren't searched for, and may lie lower. Thresholds of attachment aren't checked against measurements."], "members": [{"member": "e⁻ + ZrMe → Zr⁻ + CH3", "note": "The methods disagree on the spin of ZrMe: the quartet is lower in PBE0-D3(BJ) and r²SCAN-D4, by up to 0.15 eV. The relaxed ZrMe is taken as the doublet in every method. In the reference determinant of CCSD(T), ZrMe is a mixture of spins (⟨S²⟩ is 1.03, against 0.75 for a pure doublet), which makes CCSD(T) and B2GP-PLYP-D3(BJ) less sure. Its own record has more doubts.", "ωB97M-V": 2.31, "PBE0-D3(BJ)": 2.14, "r²SCAN-D4": 1.98, "B2GP-PLYP-D3(BJ)": 2.3, "CCSD(T)": 2.26}, {"member": "e⁻ + Zr(MeCp)Me → Zr(MeCp)⁻ + CH3", "note": "In ωB97M-V, Zr(MeCp)⁻ is a mixture of spins (⟨S²⟩ is 2.19, against 2.00 for a pure triplet), and no energy is corrected for that.", "ωB97M-V": 2.49, "PBE0-D3(BJ)": 2.34, "r²SCAN-D4": 2.21, "B2GP-PLYP-D3(BJ)": 2.51, "CCSD(T)": 2.28}, {"member": "e⁻ + Zr(MeCp)2Me → Zr(MeCp)2⁻ + CH3", "ωB97M-V": 2.77, "PBE0-D3(BJ)": 2.44, "r²SCAN-D4": 2.25, "B2GP-PLYP-D3(BJ)": 2.64}], "agreement": {"margin": 0.05, "all methods": {"on_each_member's_sign": {"agree": 3, "disagree": 0}, "on_each_pair's_order": {"agree": 1, "disagree": 0, "too_close_to_tell": 2}}, "PBE0-D3(BJ) against ωB97M-V": {"on_each_member's_sign": {"agree": 3, "disagree": 0}, "on_each_pair's_order": {"agree": 3, "disagree": 0}, "mean_difference": -0.217, "mean_absolute_difference_as_percent_of_the_mean_size": 8.6, "mean_absolute_difference_in_changes_between_members_as_percent_of_their_mean_size": 39.1}, "r²SCAN-D4 against ωB97M-V": {"on_each_member's_sign": {"agree": 3, "disagree": 0}, "on_each_pair's_order": {"agree": 2, "disagree": 0, "too_close_to_tell": 1}, "mean_difference": -0.377, "mean_absolute_difference_as_percent_of_the_mean_size": 14.9, "mean_absolute_difference_in_changes_between_members_as_percent_of_their_mean_size": 52.2}, "B2GP-PLYP-D3(BJ) against ωB97M-V": {"on_each_member's_sign": {"agree": 3, "disagree": 0}, "on_each_pair's_order": {"agree": 3, "disagree": 0}, "mean_difference": -0.04, "mean_absolute_difference_as_percent_of_the_mean_size": 2.1, "mean_absolute_difference_in_changes_between_members_as_percent_of_their_mean_size": 32.6}, "CCSD(T) against ωB97M-V": {"on_each_member's_sign": {"agree": 2, "disagree": 0}, "on_each_pair's_order": {"agree": 0, "disagree": 0, "too_close_to_tell": 1}, "mean_difference": -0.13, "mean_absolute_difference_as_percent_of_the_mean_size": 5.4, "mean_absolute_difference_in_changes_between_members_as_percent_of_their_mean_size": 88.9}}}]}